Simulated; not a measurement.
{"material": "amorphous Sb₁₅Te₆₅S₂₀", "nominal_atomic_percent": {"S": 20.0, "Sb": 15.0, "Te": 65.0}, "how_its_cells_were_made": "A learned potential (a NEP) cooled 6 melts of about 100 atoms (starting temperature 1200 K) at 0.7 K/ps, under 0.3 GPa, and another, PET-MAD, annealed them. VASP, in r²SCAN+rVV10 without spin, then relaxed each glass's atoms and volume at 0 K. The melts were cooled under a load, which was chosen to bring six trial glasses near their measured densities. So fast a quench leaves more disorder than a real glass has, and the composition may really crystallise or unmix.", "cell": "Number 4 of 6. One cell's values scatter about the glass's.", "atoms_in_the_cell": {"S": 20, "Sb": 16, "Te": 66}, "structure": {"method": "A learned potential's quench, last relaxed in r²SCAN+rVV10 by our DFT code.", "cubic_cell_side_angstrom": 15.051, "positions_angstrom": {"S": [[6.71, 4.57, 5.8], [12.11, 7.12, 10.54], [9.12, 2.8, 8.24], [8.01, 6.46, 8.67], [15.01, 9.87, 6.55], [11.5, 8.52, 7.29], [13.59, 12.76, 12.87], [4.3, 1.71, 10.7], [14.35, 7.64, 13.32], [2.91, 1.5, 13.74], [0.27, 5.51, 10.32], [4.21, 4.97, 9.85], [4.35, 4.65, 13.24], [4.19, 8.66, 0.88], [1.54, 8.73, 3.31], [11.85, 11.25, 5.08], [0.99, 4.69, 13.55], [7.19, 3.66, 11.4], [10.33, 5.22, 6.05], [1.33, 9.98, 14.68]], "Sb": [[12.82, 10.75, 7.42], [1.64, 2.78, 12.09], [7.9, 6.7, 6.12], [5.88, 2.91, 9.26], [8.68, 3.05, 5.82], [12.89, 9.04, 11.88], [2.37, 7.74, 14.45], [5.87, 5.74, 11.66], [10.75, 9.07, 5.03], [14.65, 10.02, 4.12], [14.09, 13.08, 10.42], [5.25, 2.29, 12.92], [10.04, 5.08, 8.53], [14.02, 7.01, 8.84], [13.95, 5.36, 12.38], [2.61, 10.34, 1.74]], "Te": [[7.25, 10.44, 5.74], [14.4, 11.7, 1.13], [5.85, 5.86, 1.57], [13.84, 4.01, 7.77], [13.41, 13.57, 2.98], [3.42, 2.91, 3.55], [4.13, 2.66, 6.77], [1.77, 14.04, 10.98], [6.8, 1.97, 2.88], [12.85, 3.24, 5.29], [7.45, 10.18, 1.58], [2.03, 7.42, 7.41], [10.96, 12.22, 10.8], [15.02, 1.52, 4.7], [3.01, 14.51, 2.69], [3.4, 8.22, 11.86], [5.21, 12.82, 11.78], [1.19, 5.32, 5.83], [1.9, 3.28, 1.13], [7.24, 0.06, 9.0], [10.76, 3.1, 11.84], [11.73, 14.75, 7.83], [9.28, 8.38, 12.01], [3.33, 5.67, 3.88], [3.19, 10.74, 8.71], [10.75, 5.61, 14.73], [7.97, 11.83, 14.48], [4.83, 12.32, 14.6], [13.09, 8.15, 1.28], [8.66, 13.66, 5.19], [5.21, 12.95, 3.28], [1.43, 13.13, 4.75], [7.27, 10.28, 11.97], [5.65, 14.7, 0.84], [7.49, 10.53, 8.64], [6.64, 0.55, 5.91], [13.38, 0.89, 10.42], [14.82, 9.74, 9.93], [2.8, 11.0, 11.51], [9.97, 13.83, 1.71], [10.3, 2.43, 14.49], [10.65, 14.62, 14.13], [10.79, 0.44, 5.27], [10.36, 5.31, 2.45], [2.48, 13.98, 8.31], [9.82, 12.39, 8.25], [1.77, 1.63, 7.71], [13.09, 7.61, 3.98], [4.61, 6.71, 8.13], [10.55, 0.27, 11.15], [8.09, 6.98, 2.89], [10.79, 11.26, 14.7], [0.24, 5.3, 2.09], [9.65, 1.43, 2.52], [14.75, 0.75, 1.93], [14.22, 13.64, 7.26], [7.08, 3.64, 0.6], [3.63, 11.61, 5.41], [10.24, 9.25, 1.54], [7.67, 14.85, 11.86], [12.97, 3.95, 1.28], [5.5, 12.81, 8.69], [8.2, 6.64, 13.87], [0.19, 13.76, 14.36], [5.47, 8.29, 5.46], [14.25, 1.51, 12.96]]}}, "density": {"method": "The volume that VASP's r²SCAN+rVV10 gave after the learned potential's quench.", "known_error": "It was about 4% under the measured density in 32 chalcogenide glasses and films.", "g_per_cm3": 5.36}, "thermal_conductivity": {"method": "Calculated by the harmonic theory of Allen and Feldman, in r²SCAN+rVV10 without spin, by our plane-wave PAW DFT code. That relaxed the cell's atoms again at its volume, to 0.003 eV/Å, and found its force constants by perturbation theory, at 300 eV and Γ. They were interpolated to 4×4×4 wavevectors. The long-ranged forces of the Born charges are left out in this cell, where the filled and empty levels at that k-point, which may be a defect's, lie within 0.5 eV, and the levels there are smeared by 0.05 eV. A mode's diffusivity sums its couplings to the others by the heat flux, and we gave that sum's delta function a Gaussian's standard deviation of 0.29 meV, which is four spacings of the lower half of the modes. The modes have Bose–Einstein statistics, and the structure is frozen at every temperature. Anharmonicity, the long free paths of sound waves, any electrons' heat and a film's interfaces are left out.", "known_error": "It usually reads low, and it failed its check on changes. For about 35 chalcogenide glasses and films at room temperature, it gave a median of about 0.75 of the measured value, and 0.6 to 1.15 for eight in ten. Most bulk selenides read about 0.7, as did Ge₂Sb₂Te₅, the best-measured film, while one laboratory's films and two Te-rich glasses mostly read high. It followed the changes among bulk Ge–Ga–Se glasses, but among like tellurides it did worse than assuming none. Other temperatures are unchecked, and many such glasses soften or crystallise below 600 K.", "cautions": ["Some of these results are doubtful; see the notes after them."], "at_300_k_w_per_m_k": 0.144, "along_x_y_and_z_at_300_k_w_per_m_k": [0.143, 0.132, 0.157], "by_temperature_w_per_m_k": {"100 K": 0.135, "150 K": 0.14, "200 K": 0.142, "250 K": 0.143, "300 K": 0.144, "400 K": 0.144, "500 K": 0.145, "600 K": 0.145}, "notes_on_the_results": {"cautions": ["In this cell, some interpolated modes away from Γ are imaginary, and are left out."]}}, "run_times": ["r²SCAN+rVV10 relaxation, perturbation theory and Allen–Feldman sums in our DFT code (102 atoms): 3,213 s on 16 vCPUs (AMD EPYC)."]}